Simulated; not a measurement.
{"series": "Core levels after adsorption of the disubstituted silanes, SiH2X2, on Ir(111), with a quarter layer of O in fcc hollows (2×2)", "what_changes": "the group X", "about": "These values are gathered from the members' own records, and the series may have further members that aren't given here. A pair of members is compared in the methods that have both. The methods disagree on it if two put it in opposite orders, each by more than any stated margin, and it's otherwise too close to tell if one is within that margin. Signs are counted likewise. A percentage is null where the mean size is within the margin. Agreement between methods doesn't show that they're right.", "quantities": [{"quantity": "Si 2p3/2 binding energy from the Fermi level, in eV", "methods_and_checks": ["Plane-wave PAW DFT in VASP 6.6.1, as the difference of total energies with and without a core hole, corrected on a surface for the hole's periodic images. Each functional takes the same structure, which r²SCAN+rVV10 in our DFT code relaxed, mostly from a learned potential's proposal. Each element's binding energies are tied to one measured line, so the functionals' agreement on their size shows little, and it's their changes between members that test them. The runs have a frozen core, and on our test molecules r²SCAN's 2p shifts of Al, Si, P and S were on average 6 to 7% larger than all-electron PySCF's, by up to 0.6 eV, and some metals' were off by as large a share or more. A small shift whose initial- and final-state parts nearly cancel can be off by a larger one. A member with unlike atoms of an element gives the sort that its note names. Unless the quantity names an element, that atom can be of another element from one member to the next, as the one that binds comes first. Outside metals each face has its own zero, its vacuum level, so a change of binding energy between faces includes that of their potentials, and spectra wouldn't show it as it stands. Members can differ in their site and coverage, and their own records have the known errors."], "members": [{"member": "SiH2Cl2", "note": "2p3/2 of Si in SiH2Cl2, bonded to 2 H and 2 Cl; its sort is unchecked against measurements", "r²SCAN": 101.8, "RPBE": 101.74, "PBEsol": 101.63}, {"member": "SiH2I2", "note": "2p3/2 of Si in SiH2I2, bonded to 2 H and 2 I, and to O of the surface; its sort is unchecked against measurements", "r²SCAN": 100.53, "RPBE": 100.55, "PBEsol": 100.52}, {"member": "SiH2(NMe2)2", "note": "2p3/2 of Si in SiH2(NMe2)2, bonded to 2 H and 2 N; its sort is unchecked against measurements", "r²SCAN": 100.91, "RPBE": 100.91, "PBEsol": 100.83}], "agreement": {"margin": 0.1, "all methods": {"on_each_member's_sign": {"agree": 3, "disagree": 0}, "on_each_pair's_order": {"agree": 3, "disagree": 0}}, "RPBE against r²SCAN": {"on_each_member's_sign": {"agree": 3, "disagree": 0}, "on_each_pair's_order": {"agree": 3, "disagree": 0}, "mean_difference": -0.0133, "mean_absolute_difference_as_percent_of_the_mean_size": 0.0, "mean_absolute_difference_in_changes_between_members_as_percent_of_their_mean_size": 6.3}, "PBEsol against r²SCAN": {"on_each_member's_sign": {"agree": 3, "disagree": 0}, "on_each_pair's_order": {"agree": 3, "disagree": 0}, "mean_difference": -0.0867, "mean_absolute_difference_as_percent_of_the_mean_size": 0.1, "mean_absolute_difference_in_changes_between_members_as_percent_of_their_mean_size": 12.6}}}, {"quantity": "shift of the named atom's line from the free molecule's, in eV", "methods_and_checks": ["Plane-wave PAW DFT in VASP 6.6.1, as the difference of total energies with and without a core hole, corrected on a surface for the hole's periodic images. Each functional takes the same structure, which r²SCAN+rVV10 in our DFT code relaxed, mostly from a learned potential's proposal. Each element's binding energies are tied to one measured line, so the functionals' agreement on their size shows little, and it's their changes between members that test them. The runs have a frozen core, and on our test molecules r²SCAN's 2p shifts of Al, Si, P and S were on average 6 to 7% larger than all-electron PySCF's, by up to 0.6 eV, and some metals' were off by as large a share or more. A small shift whose initial- and final-state parts nearly cancel can be off by a larger one. A member with unlike atoms of an element gives the sort that its note names. Unless the quantity names an element, that atom can be of another element from one member to the next, as the one that binds comes first. Outside metals each face has its own zero, its vacuum level, so a change of binding energy between faces includes that of their potentials, and spectra wouldn't show it as it stands. Members can differ in their site and coverage, and their own records have the known errors."], "members": [{"member": "SiH2Cl2", "note": "2p3/2 of Si in SiH2Cl2, bonded to 2 H and 2 Cl; counted from free SiH2Cl2's Si bonded to 2 H and 2 Cl; its sort is unchecked against measurements", "r²SCAN": -1.33, "RPBE": -1.48, "PBEsol": -1.37}, {"member": "SiH2I2", "note": "2p3/2 of Si in SiH2I2, bonded to 2 H and 2 I, and to O of the surface; counted from free SiH2I2's Si bonded to 2 H and 2 I; its sort is unchecked against measurements", "r²SCAN": -1.78, "RPBE": -1.82, "PBEsol": -1.71}, {"member": "SiH2(NMe2)2", "note": "2p3/2 of Si in SiH2(NMe2)2, bonded to 2 H and 2 N; counted from free SiH2(NMe2)2's Si bonded to 2 H and 2 N; its sort is unchecked against measurements", "r²SCAN": 0.28, "RPBE": 0.12, "PBEsol": 0.29}], "agreement": {"margin": 0.1, "all methods": {"on_each_member's_sign": {"agree": 3, "disagree": 0}, "on_each_pair's_order": {"agree": 3, "disagree": 0}}, "RPBE against r²SCAN": {"on_each_member's_sign": {"agree": 3, "disagree": 0}, "on_each_pair's_order": {"agree": 3, "disagree": 0}, "mean_difference": -0.117, "mean_absolute_difference_as_percent_of_the_mean_size": 10.3, "mean_absolute_difference_in_changes_between_members_as_percent_of_their_mean_size": 5.8}, "PBEsol against r²SCAN": {"on_each_member's_sign": {"agree": 3, "disagree": 0}, "on_each_pair's_order": {"agree": 3, "disagree": 0}, "mean_difference": 0.0133, "mean_absolute_difference_as_percent_of_the_mean_size": 3.5, "mean_absolute_difference_in_changes_between_members_as_percent_of_their_mean_size": 5.3}}}, {"quantity": "shift from the substrate's own line, of a surface atom that the species has changed, in eV", "methods_and_checks": ["Plane-wave PAW DFT in VASP 6.6.1, as the difference of total energies with and without a core hole, corrected on a surface for the hole's periodic images. Each functional takes the same structure, which r²SCAN+rVV10 in our DFT code relaxed, mostly from a learned potential's proposal. Each element's binding energies are tied to one measured line, so the functionals' agreement on their size shows little, and it's their changes between members that test them. The runs have a frozen core, and on our test molecules r²SCAN's 2p shifts of Al, Si, P and S were on average 6 to 7% larger than all-electron PySCF's, by up to 0.6 eV, and some metals' were off by as large a share or more. A small shift whose initial- and final-state parts nearly cancel can be off by a larger one. A member with unlike atoms of an element gives the sort that its note names. Unless the quantity names an element, that atom can be of another element from one member to the next, as the one that binds comes first. Outside metals each face has its own zero, its vacuum level, so a change of binding energy between faces includes that of their potentials, and spectra wouldn't show it as it stands. Members can differ in their site and coverage, and their own records have the known errors."], "members": [{"member": "SiH2Cl2", "note": "4f7/2 of surface Ir bonded to 9 Ir, and to Cl of the species; its sort is unchecked against measurements", "r²SCAN": -0.49, "RPBE": -0.48, "PBEsol": -0.46}, {"member": "SiH2I2", "note": "4f7/2 of surface Ir bonded to 9 Ir, and to I of the species; its sort is unchecked against measurements", "r²SCAN": -0.41, "RPBE": -0.4, "PBEsol": -0.39}, {"member": "SiH2(NMe2)2", "note": "4f7/2 of surface Ir bonded to H and 9 Ir; its sort is unchecked against measurements", "r²SCAN": -0.36, "RPBE": -0.36, "PBEsol": -0.37}], "agreement": {"margin": 0.1, "all methods": {"on_each_member's_sign": {"agree": 3, "disagree": 0}, "on_each_pair's_order": {"agree": 0, "disagree": 0, "too_close_to_tell": 3}}, "RPBE against r²SCAN": {"on_each_member's_sign": {"agree": 3, "disagree": 0}, "on_each_pair's_order": {"agree": 1, "disagree": 0, "too_close_to_tell": 2}, "mean_difference": 0.00667, "mean_absolute_difference_as_percent_of_the_mean_size": 1.6, "mean_absolute_difference_in_changes_between_members_as_percent_of_their_mean_size": null}, "PBEsol against r²SCAN": {"on_each_member's_sign": {"agree": 3, "disagree": 0}, "on_each_pair's_order": {"agree": 0, "disagree": 0, "too_close_to_tell": 3}, "mean_difference": 0.0133, "mean_absolute_difference_as_percent_of_the_mean_size": 4.8, "mean_absolute_difference_in_changes_between_members_as_percent_of_their_mean_size": null}}}]}